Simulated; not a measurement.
{"formula": "CuCrO2", "space_group": "C2/m", "property": "magnetic ground state among collinear orders", "method": {"name": "r²SCAN+U (U = 1 eV on Cr)", "program": "dft", "known_error": "On oxides and halides with a U in our tests, it told rightly whether a magnet has a net moment or is an antiferromagnet in 158 of 184, missed measured ordered moments by 0.3 μB on average, and gave an order to 10 of 11 that really have none. Its competing phases and elements may have used any of our builds. Put on one zero, their energies agreed within 0.13 meV per atom in nine of ten, but about one magnetic run in fifty ended in another state."}, "notes": ["The moments are spins alone, and a site's is that within a sphere whose radius is about 0.4 of its atom's shortest bond.", "In our tests on oxides, the gap in r²SCAN with a U missed measured ones by 0.5 eV on average, and was about as often too wide as too narrow."], "caution": "Some of these results are doubtful; see the notes after them.", "values": {"magnetic_order": "antiferromagnetic", "kind_of_order_is_decided_in_this_method": true, "net_moment_μB_per_formula_unit": 0.0, "site_moments_μB": {"Cr": [2.44, -2.44]}, "list_of_orders": [{"order": "spins opposed in 2/3 of the Cr–Cr pairs at 2.99 Å, 1/3 at 5.18 Å and 1/3 at 5.92 Å", "energy_meV_per_magnetic_atom": -1.5}, {"order": "spins opposed in 2/3 of the Cr–Cr pairs at 2.99 Å, 1/3 at 5.18 Å and half at 5.92 Å", "energy_meV_per_magnetic_atom": -1.3}, {"order": "spins opposed in 1/3 of the Cr–Cr pairs at 2.99 Å, 2/3 at 5.18 Å and 1/6 at 5.92 Å", "energy_meV_per_magnetic_atom": -1.2}, {"order": "spins opposed in none of the Cr–Cr pairs at 2.99 Å, none at 5.18 Å and all at 5.92 Å", "energy_meV_per_magnetic_atom": -1.1}, {"order": "the ground state's order (spins opposed in 2/3 of the Cr–Cr pairs at 2.99 Å, 2/3 at 5.18 Å and 2/3 at 5.92 Å)", "energy_meV_per_magnetic_atom": -0.1}, {"order": "parallel spins", "energy_meV_per_magnetic_atom": 0}]}, "structure": {"cell": {"a": 5.118, "b": 2.989, "c": 5.939, "beta": 106.38}, "sites": [["Cu", "2a", 0, 0, 0], ["Cr", "2d", 0, 0.5, 0.5], ["O", "4i", 0.1065, 0, 0.3223]], "relaxed_in": "r²SCAN+U (U = 1 eV on Cr)", "starting_structure": "a calculated one from the Open Quantum Materials Database"}, "measured": ["The measured magnetic order of its Cr atoms is antiferromagnetic, in a proper screw, k = (0.3298, 0.3298, 0), at 5 K, by neutron diffraction, on a single crystal (Frontzek et al., arXiv:1109.1747, 2011).", "The measured ordered moment of its Cr atoms is 2.8 ± 0.2 μB, the largest moment of an elliptical helix, at 5 K, by neutron diffraction, on a single crystal (Frontzek et al., arXiv:1109.1747, 2011).", "A real order can be non-collinear, or repeat over a longer distance than any of the few arrangements that are calculated.", "An ordered moment that is measured by neutrons includes the orbital part, and in an antiferromagnet is lowered by zero-point fluctuations of the spins, while a calculated one is the spin within a sphere."], "ground_state": {"method": "r²SCAN+U", "program": "dft", "energy_above_hull_meV_per_atom": 0}, "notes_on_the_results": {"notes": ["By their coarse meshes of k-points, the list's energies can be several meV off.", "The crystal's structure is within 0.1 Å of space group R-3m.", "Spins are opposed in all of the Cr–Cr pairs at 2.96 Å and in none at 2.99 Å. The spins form alternating (100) layers, 2.5 Å apart.", "This is the lowest state found from 11 collinear starts. The list's distances and energies, per Cr, are from rougher runs with fewer k-points, on the structure relaxed from parallel spins. With the two compared states relaxed and with the full k-points, this state lies 4.5 meV per Cr below parallel spins. The order that is lowest in the list has no final run to set against this one, so the pattern of the opposed spins is in doubt. The list leaves out further states, from −1.0 up."]}}